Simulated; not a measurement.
{"formula": "FePd8Al2", "space_group": "Immm", "property": "relaxed structure and formation energy", "method": {"name": "r²SCAN", "program": "dft", "known_error": "On magnetic metals in our tests, it missed measured formation enthalpies by 0.08 eV per atom and volumes by 2% on average. Its competing phases and elements may have used any of our builds. Put on one zero, their energies agreed within 0.13 meV per atom in nine of ten, but about one magnetic run in fifty ended in another state."}, "notes": ["A learned potential took the relaxation's first steps, and DFT finished it. No distortion of lower symmetry was looked for, except any that an order of spins or orbitals brings, so the crystal may be unstable against one.", "The hull is built from a list of measured and predicted phases of these elements, in the same method. Most of those were relaxed by a learned potential and then loosely by DFT, which in a few left the potential's cell as it was.", "In our tests the cohesive energies of 22 transition metals missed by 0.4 eV per atom on average, and a compound carries its elements' errors in proportion.", "The states at the Fermi level are averaged over about 0.1 eV.", "A label such as Pd1 counts that element's sites, in the structure's order.", "The formation energy is relative to ferromagnetic bcc Fe, fcc Pd (ferromagnetic in r²SCAN, unlike the real metal; the moments lower that metal by about 10 meV per Pd atom) and fcc Al.", "Our list of phases has no other structure of this formula, so none was compared.", "r²SCAN puts the magnetic metals Cr, Fe and Co too low in energy beside many of their compounds, so one that has been made can seem unstable, most of all where that element is among its competing phases. In our tests, the formation energies of CoSb, Co₂P, Zr₂Co, HfCo₂, FeGe, FeSi and Cr₃Si lay about 0.1 to 0.2 eV per atom above measured ones, but those of Pt's alloys with Cr or Fe (CrPt₃, FePt, FePt₃ and Fe₃Pt) lay about as far below.", "r²SCAN can give a metal moments that are too large, or that the real one lacks, and can choose the wrong order."], "structure": {"cell": {"a": 4.045, "b": 6.883, "c": 11.676}, "sites": [["Fe", "2a", 0, 0, 0], ["Pd", "4h", 0, 0.1937, 0.5], ["Pd", "4j", 0.5, 0, 0.1435], ["Pd", "8l", 0, 0.2793, 0.1602], ["Al", "4i", 0, 0, 0.3069]], "relaxed_in": "r²SCAN", "before_relaxation": {"source": "a calculated one from the Alexandria database", "space_group": "Immm", "cell": {"a": 4.061, "b": 6.944, "c": 11.828}, "sites": [["Fe", "2a", 0, 0, 0], ["Pd", "4h", 0, 0.1945, 0.5], ["Pd", "4j", 0.5, 0, 0.144], ["Pd", "8l", 0, 0.2792, 0.1604], ["Al", "4i", 0, 0, 0.307]]}}, "values": {"formation_energy_eV_per_atom": -0.486, "energy_above_hull_meV_per_atom": 37, "cohesive_energy_eV_per_atom": 4.55, "band_gap_eV": 0.0, "states_at_fermi_level_per_eV_per_atom": 0.43, "unenhanced_sommerfeld_coefficient_mJ_per_K2_per_mol_of_atoms": 1.01, "density_g_per_cm3": 9.82, "volume_Å3_per_atom": 14.78, "magnetic_order": "antiferromagnetic", "kind_of_order_is_decided_in_this_method": true, "net_moment_μB_per_formula_unit": 0.0, "dimensions_of_bonding": 3, "is_polar": false, "nearest_neighbours_Å": {"Pd–Al": 2.56, "Fe–Pd": 2.63}, "neighbours": {"Fe": "12 Pd (4 at 2.63, 4 at 2.68 and 4 at 2.92 Å) [cuboctahedron]", "Pd1": "2 Al at 2.62 Å, 7 Pd (1 at 2.67, 2 at 2.69 and 4 at 2.76 Å) and 2 Fe at 2.92 Å", "Pd2": "2 Fe at 2.63 Å, 8 Pd (2 at 2.69, 2 at 2.75 and 4 at 2.80 Å) and 2 Al at 2.78 Å [cuboctahedron]", "Pd3": "3 Al (2 at 2.56 and 1 at 2.57 Å), 1 Fe at 2.68 Å and 8 Pd at 2.75 to 3.04 Å", "Al": "10 Pd at 2.56 to 2.78 Å"}, "shortest_distances_of_other_pairs_Å": {"Fe–Al": 3.58}, "lowest_mixture_of_other_formulas": [{"formula": "Fe2Pd7", "space_group": "Fmmm", "share_of_atoms": 0.409, "formation_energy_eV_per_atom": -0.157, "structure_is_by_analogy": true}, {"formula": "Pd5Al2", "space_group": "Pnma", "share_of_atoms": 0.318, "formation_energy_eV_per_atom": -0.731, "structure_is_by_analogy": true}, {"formula": "Pd2Al", "space_group": "Pnma", "share_of_atoms": 0.273, "formation_energy_eV_per_atom": -0.828, "structure_is_from": "the Materials Project"}], "energy_above_that_mixture_meV_per_atom": 37}, "run_times": {"relaxation_and_ground_state": ["The learned potential PET-OMat, first guess at the structure, which DFT may not use (11 atoms): 10 s on 4 vCPUs (AMD EPYC).", "r²SCAN single point, 3 runs (11 atoms): from 8 s (72 k-points, spin-polarised) to 29 s (288 k-points, spin-polarised, light settings) on 4 vCPUs, summing to 52 s.", "r²SCAN single point, 8 runs (spin-polarised): from 8 s (11 atoms, 300 k-points, light settings) to 39 s (22 atoms, 180 k-points, light settings) on 16 vCPUs, summing to 3.0 min.", "r²SCAN relaxation, 2 runs (11 atoms, spin-polarised): 17 s (240 k-points, 5 steps) and 36 s (540 k-points, 4 steps) on 16 vCPUs (Intel Xeon).", "r²SCAN single point with band energies (22 atoms, 270 k-points, bands at 147 k-points, spin-polarised): 84 s on 16 vCPUs (Intel Xeon).", "Together these used 88 vCPU-minutes."]}}